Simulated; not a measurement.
{"formula": "Pd3PtCu12", "space_group": "P4/mmm", "property": "orbital make-up of the electronic states", "method": {"name": "r²SCAN, with Löwdin's projections of the states", "program": "our DFT code", "known_error": "In our tests on 61 crystals, our DFT code and VASP agreed within 0.05 eV on a centre and 1 point on a share nine times in ten, but another choice of orbitals often changes a share by 10 to 60% of itself, and typically moves a centre by 0.1 eV, or by 0.3 for an early metal's d and 0.7 for a metal's p."}, "notes": ["Our DFT code projects the states on free atoms' orbitals, made orthogonal by Löwdin's method, and our own script averages over energy, so counts and shares are approximate.", "A shell's centre is the mean energy of the middle 80% of its filled states, over all its element's atoms, and its marks are the means around their 10% and 90% points. Its count includes its share of the bonds, so a formally empty shell has one too.", "Energies are from the Fermi level, and states are counted down to −12 eV. A shell may have gaps between its marks, so its centre is a mean and needn't be a level. Weight in a distant band can pull a mark far out, and the centre too.", "Densities of states are of both spins, and are converged to about 5%, except beside narrow peaks and in dips. Those at the Fermi level are averaged over about 0.1 eV, so beside a steep edge they take in its tail.", "These states are calculated without spin–orbit coupling, which would split Pt 5d."], "caution": "Some of these results are doubtful; see the notes after them.", "structure": {"cell": {"a": 3.678, "c": 14.682}, "sites": [["Pd", "1a", 0, 0, 0], ["Pd", "2g", 0, 0, 0.2496], ["Pt", "1b", 0, 0, 0.5], ["Cu", "1c", 0.5, 0.5, 0], ["Cu", "1d", 0.5, 0.5, 0.5], ["Cu", "2h", 0.5, 0.5, 0.2495], ["Cu", "4i", 0, 0.5, 0.1248], ["Cu", "4i", 0, 0.5, 0.3746]], "relaxed_in": "r²SCAN", "starting_structure": "a calculated one from the Alexandria database"}, "values": {"filled_shells": {"Pd 4d": {"electrons_per_atom": 9.5, "centre_eV": -2.98, "lower_mark_eV": -5.0, "upper_mark_eV": -1.0}, "Pt 5d": {"electrons_per_atom": 9.3, "centre_eV": -3.18, "lower_mark_eV": -5.3, "upper_mark_eV": -0.8}, "Cu 3d": {"electrons_per_atom": 9.8, "centre_eV": -2.51, "lower_mark_eV": -4.2, "upper_mark_eV": -1.2}}, "states_at_the_fermi_level_per_eV_per_atom": 0.39, "mean_states_per_eV_per_atom_in_ranges_from_the_fermi_level": {"−1.5 to 0 eV": 1.47, "−0.3 to 0 eV": 0.38, "0 to 0.3 eV": 0.31, "0 to 1.5 eV": 0.23}, "shares_at_the_fermi_level_percent": {"Cu 3d": 35, "Pd 4d": 8, "Pt 5d": 4, "the rest": 53}, "states_at_the_fermi_level_per_eV_per_atom_of_its_element": {"Pd 4d": 0.17, "Pt 5d": 0.26, "Cu 3d": 0.18}}, "ground_state": {"method": "r²SCAN", "program": "our DFT code", "energy_above_hull_meV_per_atom": 3, "magnetic_order": "none"}, "notes_on_the_results": {"notes": ["Within 1.5 eV of the Fermi level the density of states, per eV and atom and averaged over about 0.1 eV, is highest (3.34) at −1.40 eV. Within 1.5 eV of the Fermi level it is lowest (0.17) at +0.85 eV.", "The rest of the states lies in shells that aren't named, such as most elements' outer s, or in no orbital, as between the atoms. At the Fermi level it is so large that the named shells are a poor description. Most metals' empty p shells aren't projected on, so their neighbours' counts and shares take in part of that weight."]}, "run_times": {"this_property": ["Our DFT code, r²SCAN single point with density of states (16 atoms, 300 k-points, 1,620-point k-mesh for the density of states): 59 s on 16 vCPUs (Intel Xeon)."]}}